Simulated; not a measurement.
{"material": "TaRu on SiGe(001)", "family": "metallic compounds on silicon and germanium", "design": {"semiconductor": "SiGe", "face": "(001)", "contact": "TaRu"}, "name": "TaRu on SiGe(001)", "semiconductor": "SiGe", "semiconductor_face": "(001)", "contact": "TaRu", "contact_structure": "relaxed from COD 1523017", "contact_space_group": "P4/mmm", "spin": "none, so any magnetic order is left out", "terminating_element": null, "segregated_element": null, "method": "Periodic cells of alternating semiconductor and contact, each with two interfaces and its own orientation of the contact, which takes the strain. The learned potential PET-MAD chose each cell's endings and arrangement. Our DFT code then relaxed all but the semiconductor's middle in r²SCAN (PAW, 480 eV). A barrier joins r²SCAN's Fermi level to the bulk's HSE06 band edges through the electrostatic potential in that middle, with spin–orbit coupling in the valence edge. It and the interface energy are means of the cell's two interfaces. The interface energy is against the bulk semiconductor and the strained contact, whose strain energy is the learned potential's, at the chemical potentials given, and against the pure element for any added atoms. A relaxation has settled once its forces are under 0.12 eV/Å and the next step promises under 0.03 eV, or once they are under 0.35 eV/Å and two steps have gained under 0.03 eV.", "check_against_measurements": {"summary": "This method failed its comparison with measurements on such contacts. Against published barriers of 12 compound contacts on Si and Ge, half of them sputtered nitrides and most with one reading, it was 0.30 eV off (root mean square). The difference between two contacts was 0.36 eV off, which is worse than the 0.26 eV of predicting none, and had the right sign in only 7 of 18 pairs that differ by 0.2 eV or more. Three of the nitrides, including the worst miss, had an amorphous layer at the interface, which the calculation lacks, but it fails without them too. SiGe and interface energies are unchecked. So these values are this method's, and aren't known to be a real contact's.", "properties": {}}, "notes": ["every interface is clean and at 0 K; the search lets the outer 3 to 4 Å of each crystal mix, which for a reactive metal can take up most or all of the contact, as that may be only 11 Å thick", "the search is short and can miss the lowest arrangement, and the barriers have no image lowering or band bending", "the k-mesh is shifted to leave out the zone's centre, so states at a band's very edge aren't sampled; a negative barrier means that the Fermi level lies in the band, and its size is rough", "VASP supplied the band edges' small steps from the k-mesh to the true extrema, and the spin–orbit shift", "SiGe is an ordered crystal, which stands for the alloy with equal parts"], "caution": "Some of these results are doubtful; see the notes after them.", "electron_barrier_eV": 0.79, "hole_barrier_eV": 0.25, "hse06_band_gap_eV": 1.03, "interface_energy_J_per_m2": 0.31, "values_are": "means over the cells", "cells_without_a_result": 0, "barrier_standard_error_eV": 0.07, "barrier_standard_error_is": "from the 0.14 eV by which such a contact's cells usually scatter", "chemical_potentials_against_the_elements_eV": {"Si": 0.01, "Ge": 0.01, "Ta": -0.35, "Ru": -0.35}, "cells": [{"contact_face": "(001)", "contact_strains_percent": [1.7, 1.7], "area_angstrom2": 76.9, "formula": "Ge44Ru41Si47Ta32", "electron_barrier_eV": 0.7, "hole_barrier_eV": 0.33, "interface_energy_J_per_m2": 0.36, "rough_electron_barriers_at_the_semiconductors_upper_and_lower_faces_from_the_field_in_its_middle_eV": [0.62, 0.78], "depth_of_the_deepest_atom_whose_bonding_differs_from_the_bulks_angstrom": 4.1, "k_mesh": [4, 4, 1], "largest_force_eV_per_angstrom": 0.099, "relaxation_settled": true, "thickest_mixed_layer_angstrom": 1.8, "contact_atoms": 73, "contact_atoms_over_3.6_angstrom_from_the_semiconductors": 45, "structure_from_the_learned_potential": {"lattice_angstrom": [[3.921, 7.841, 0.0], [-7.841, 3.921, 0.0], [-2.335, -1.306, 39.615]], "species": ["Ru", "Ru", "Ru", "Ru", "Ru", "Ru", "Ru", "Ru", "Ta", "Ta", "Ta", "Ta", "Ta", "Ta", "Ta", "Ta", "Ru", "Ru", "Ru", "Ru", "Ru", "Ru", "Ru", "Ru", "Si", "Si", "Ge", "Ge", "Ge", "Ge", "Si", "Ru", "Si", "Si", "Si", "Si", "Si", "Ge", "Ge", "Ge", "Ge", "Ge", "Si", "Si", "Si", "Si", "Si", "Ge", "Ge", "Ge", "Ge", "Ge", "Si", "Si", "Si", "Si", "Si", "Ge", "Ge", "Ge", "Ge", "Ge", "Si", "Si", "Si", "Si", "Si", "Ge", "Ge", "Ge", "Ge", "Ge", "Si", "Si", "Si", "Si", "Si", "Ge", "Ge", "Ge", "Ge", "Ge", "Si", "Si", "Si", "Si", "Si", "Ge", "Ge", "Ge", "Ge", "Ge", "Si", "Si", "Si", "Si", "Si", "Ge", "Ge", "Ge", "Ge", "Ge", "Si", "Si", "Si", "Si", "Si", "Ge", "Ru", "Ge", "Ge", "Ge", "Ge", "Si", "Si", "Si", "Si", "Ru", "Ru", "Ru", "Ru", "Ru", "Ru", "Ru", "Ta", "Ta", "Ta", "Ta", "Ta", "Ta", "Ta", "Ta", "Ru", "Ru", "Ru", "Ru", "Ru", "Ru", "Ru", "Ru", "Ta", "Ta", "Ta", "Ta", "Ta", "Ta", "Ta", "Ta", "Ru", "Ru", "Ru", "Ru", "Ru", "Ru", "Ru", "Ru", "Ta", "Ta", "Ta", "Ta", "Ta", "Ta", "Ta", "Ta"], "cartesian_positions_angstrom": [[-3.48, 9.09, -15.424], [-2.51, 6.179, -15.425], [1.43, 4.195, -15.426], [-5.445, 5.188, -15.687], [-1.518, 3.224, -15.622], [-0.542, 0.295, -15.609], [-4.465, 2.243, -15.614], [0.418, 7.17, -15.402], [-0.544, 5.171, -13.94], [2.388, 6.18, -13.915], [-6.409, 3.248, -13.945], [-4.48, 7.097, -13.892], [0.49, 2.218, -13.932], [-2.477, 1.29, -13.924], [-3.507, 4.185, -13.918], [-1.524, 8.155, -13.869], [-3.509, 9.115, -12.423], [-1.416, 3.227, -12.466], [-2.468, 6.165, -12.402], [-0.518, 0.284, -12.418], [1.443, 4.292, -12.362], [-4.402, 2.225, -12.379], [-5.388, 5.117, -12.32], [0.434, 7.197, -12.28], [-0.463, 5.168, -11.094], [2.307, 6.233, -11.059], [-2.555, 11.007, -11.013], [-3.386, 4.117, -10.924], [-4.41, 7.147, -10.835], [-0.318, 1.968, -10.487], [0.085, 8.806, -10.37], [-2.023, 7.807, -10.134], [-1.989, 5.569, -9.368], [-6.004, 5.996, -9.286], [-2.144, 1.813, -8.945], [-2.791, 9.802, -8.935], [2.658, 5.945, -8.774], [-5.895, 3.974, -7.759], [-5.892, 7.827, -7.686], [-1.952, 7.755, -7.682], [-2.006, 3.873, -7.642], [2.025, 7.829, -7.482], [-0.016, 7.823, -6.247], [-3.971, 3.93, -6.281], [-3.924, 7.799, -6.276], [0.086, 0.038, -6.2], [-0.009, 3.927, -6.274], [-3.921, 1.96, -4.852], [-3.921, 5.881, -4.852], [-3.921, 9.802, -4.852], [0.0, 1.96, -4.852], [0.0, 5.881, -4.852], [1.96, 5.881, -3.465], [-1.96, 1.96, -3.465], [-1.96, 5.881, -3.465], [-1.96, 9.802, -3.465], [-5.881, 5.881, -3.465], [1.96, 7.841, -2.079], [-1.96, 3.921, -2.079], [-1.96, 7.841, -2.079], [-5.881, 3.921, -2.079], [1.96, 3.921, -2.079], [-3.921, 7.841, -0.693], [0.0, 0.0, -0.693], [0.0, 3.921, -0.693], [0.0, 7.841, -0.693], [-3.921, 3.921, -0.693], [-3.921, 9.802, 0.693], [0.0, 1.96, 0.693], [0.0, 5.881, 0.693], [-3.921, 1.96, 0.693], [-3.921, 5.881, 0.693], [-1.96, 5.881, 2.079], [-1.96, 9.802, 2.079], [-5.881, 5.881, 2.079], [1.96, 5.881, 2.079], [-1.96, 1.96, 2.079], [-1.96, 7.841, 3.465], [-5.881, 3.921, 3.465], [1.96, 3.921, 3.465], [1.96, 7.841, 3.465], [-1.96, 3.921, 3.465], [0.0, 3.921, 4.852], [0.0, 7.841, 4.852], [-3.921, 3.921, 4.852], [-3.921, 7.841, 4.852], [0.0, 0.0, 4.852], [0.052, 5.876, 6.231], [-3.912, 1.959, 6.277], [-3.973, 5.881, 6.218], [-3.901, 9.808, 6.25], [-0.026, 1.953, 6.248], [-1.968, 5.877, 7.502], [-5.926, 5.876, 7.646], [-1.963, 9.82, 7.677], [2.008, 5.862, 7.673], [-1.952, 1.936, 7.696], [-1.985, 7.773, 8.914], [-1.965, 4.0, 8.953], [-5.891, 7.811, 9.071], [-5.892, 3.956, 9.084], [1.987, 7.792, 9.118], [-0.1, 7.699, 10.352], [-3.856, 7.533, 10.374], [-0.071, 4.142, 10.407], [-3.853, 3.928, 10.458], [-3.919, 11.614, 10.641], [0.099, 9.685, 11.584], [-5.938, 4.864, 11.652], [-3.86, 9.435, 11.718], [-0.275, 2.205, 11.741], [-3.46, 5.763, 12.05], [-0.268, 5.974, 12.051], [-5.774, 2.895, 12.859], [1.928, 8.762, 12.928], [-6.274, 6.638, 13.348], [2.402, 4.897, 13.378], [-1.912, 5.834, 14.072], [1.047, 6.828, 14.11], [-2.917, 8.947, 14.114], [0.035, 9.765, 14.13], [-7.747, 3.938, 14.124], [-0.878, 2.773, 14.208], [-4.873, 4.815, 14.222], [-4.034, 6.934, 15.407], [0.18, 4.766, 15.48], [-0.98, 7.76, 15.484], [-2.834, 3.919, 15.552], [2.036, 8.77, 15.709], [-1.917, 10.75, 15.715], [-4.822, 9.837, 15.737], [-6.83, 5.779, 15.8], [-1.901, 5.843, 17.18], [-2.864, 8.722, 17.148], [0.961, 6.814, 17.146], [0.047, 9.744, 17.156], [-4.785, 4.885, 17.321], [-0.939, 2.946, 17.338], [-5.823, 7.814, 17.364], [-3.871, 11.71, 17.412], [0.112, 5.047, 18.919], [-6.842, 5.768, 18.996], [-3.751, 6.974, 18.914], [-2.942, 3.762, 18.931], [1.867, 8.652, 19.018], [-4.804, 9.845, 19.03], [-1.912, 10.553, 19.017], [-0.873, 7.902, 18.988], [1.034, 6.827, 20.919], [-5.823, 7.802, 20.405], [-2.877, 8.779, 20.912], [-1.912, 5.825, 20.392], [-0.932, 2.916, 20.39], [-3.858, 11.725, 20.756], [-4.824, 4.866, 20.378], [0.054, 9.756, 20.914], [-0.019, 4.688, 22.321], [-6.72, 5.998, 22.292], [-3.956, 6.652, 22.315], [-2.796, 4.05, 22.316], [2.13, 8.966, 22.33], [-4.935, 9.574, 22.355], [-1.812, 10.942, 22.338], [-1.017, 7.614, 22.352]]}, "structure_relaxed_in_r2scan": {"lattice_angstrom": [[3.921, 7.841, 0.0], [-7.841, 3.921, 0.0], [-2.277, -1.473, 39.478]], "species": ["Ru", "Ru", "Ru", "Ru", "Ru", "Ru", "Ru", "Ru", "Ta", "Ta", "Ta", "Ta", "Ta", "Ta", "Ta", "Ta", "Ru", "Ru", "Ru", "Ru", "Ru", "Ru", "Ru", "Ru", "Si", "Si", "Ge", "Ge", "Ge", "Ge", "Si", "Ru", "Si", "Si", "Si", "Si", "Si", "Ge", "Ge", "Ge", "Ge", "Ge", "Si", "Si", "Si", "Si", "Si", "Ge", "Ge", "Ge", "Ge", "Ge", "Si", "Si", "Si", "Si", "Si", "Ge", "Ge", "Ge", "Ge", "Ge", "Si", "Si", "Si", "Si", "Si", "Ge", "Ge", "Ge", "Ge", "Ge", "Si", "Si", "Si", "Si", "Si", "Ge", "Ge", "Ge", "Ge", "Ge", "Si", "Si", "Si", "Si", "Si", "Ge", "Ge", "Ge", "Ge", "Ge", "Si", "Si", "Si", "Si", "Si", "Ge", "Ge", "Ge", "Ge", "Ge", "Si", "Si", "Si", "Si", "Si", "Ge", "Ru", "Ge", "Ge", "Ge", "Ge", "Si", "Si", "Si", "Si", "Ru", "Ru", "Ru", "Ru", "Ru", "Ru", "Ru", "Ta", "Ta", "Ta", "Ta", "Ta", "Ta", "Ta", "Ta", "Ru", "Ru", "Ru", "Ru", "Ru", "Ru", "Ru", "Ru", "Ta", "Ta", "Ta", "Ta", "Ta", "Ta", "Ta", "Ta", "Ru", "Ru", "Ru", "Ru", "Ru", "Ru", "Ru", "Ru", "Ta", "Ta", "Ta", "Ta", "Ta", "Ta", "Ta", "Ta"], "cartesian_positions_angstrom": [[-3.515, 9.19, -15.362], [-2.529, 6.261, -15.362], [1.394, 4.303, -15.38], [-5.472, 5.267, -15.686], [-1.555, 3.313, -15.536], [-0.566, 0.385, -15.535], [-4.489, 2.344, -15.536], [0.399, 7.247, -15.345], [-0.599, 5.254, -13.885], [2.362, 6.264, -13.888], [-6.411, 3.384, -13.906], [-4.52, 7.159, -13.876], [0.51, 2.31, -13.919], [-2.508, 1.395, -13.923], [-3.585, 4.323, -13.863], [-1.557, 8.247, -13.856], [-3.545, 9.198, -12.391], [-1.443, 3.3, -12.386], [-2.51, 6.273, -12.306], [-0.536, 0.371, -12.374], [1.4, 4.378, -12.285], [-4.441, 2.315, -12.319], [-5.448, 5.233, -11.973], [0.399, 7.282, -12.222], [-0.471, 5.226, -11.038], [2.295, 6.359, -11.028], [-2.61, 11.022, -10.968], [-3.385, 4.176, -10.882], [-4.442, 7.356, -10.859], [-0.421, 2.003, -10.455], [0.056, 8.861, -10.346], [-2.057, 7.856, -10.09], [-1.988, 5.608, -9.332], [-6.061, 5.915, -9.386], [-2.171, 1.819, -8.874], [-2.819, 9.848, -8.878], [2.649, 5.971, -8.76], [-5.904, 3.995, -7.718], [-5.876, 7.802, -7.762], [-1.95, 7.73, -7.664], [-2.007, 3.89, -7.601], [2.014, 7.824, -7.438], [-0.015, 7.824, -6.225], [-3.973, 3.936, -6.252], [-3.946, 7.8, -6.281], [0.08, 0.036, -6.179], [0.021, 3.916, -6.281], [-3.921, 1.96, -4.852], [-3.921, 5.881, -4.852], [-3.921, 9.802, -4.852], [0.0, 1.96, -4.852], [0.0, 5.881, -4.852], [1.96, 5.881, -3.465], [-1.96, 1.96, -3.465], [-1.96, 5.881, -3.465], [-1.96, 9.802, -3.465], [-5.881, 5.881, -3.465], [1.96, 7.841, -2.079], [-1.96, 3.921, -2.079], [-1.96, 7.841, -2.079], [-5.881, 3.921, -2.079], [1.96, 3.921, -2.079], [-3.921, 7.841, -0.693], [0.0, 0.0, -0.693], [0.0, 3.921, -0.693], [0.0, 7.841, -0.693], [-3.921, 3.921, -0.693], [-3.921, 9.802, 0.693], [0.0, 1.96, 0.693], [0.0, 5.881, 0.693], [-3.921, 1.96, 0.693], [-3.921, 5.881, 0.693], [-1.96, 5.881, 2.079], [-1.96, 9.802, 2.079], [-5.881, 5.881, 2.079], [1.96, 5.881, 2.079], [-1.96, 1.96, 2.079], [-1.96, 7.841, 3.465], [-5.881, 3.921, 3.465], [1.96, 3.921, 3.465], [1.96, 7.841, 3.465], [-1.96, 3.921, 3.465], [0.0, 3.921, 4.852], [0.0, 7.841, 4.852], [-3.921, 3.921, 4.852], [-3.921, 7.841, 4.852], [0.0, 0.0, 4.852], [0.064, 5.875, 6.218], [-3.945, 1.966, 6.286], [-3.95, 5.88, 6.204], [-3.916, 9.81, 6.234], [-0.031, 1.953, 6.243], [-1.95, 5.891, 7.483], [-5.908, 5.868, 7.611], [-2.008, 9.836, 7.687], [2.012, 5.85, 7.66], [-1.968, 1.941, 7.68], [-1.993, 7.781, 8.892], [-1.91, 4.016, 8.923], [-5.87, 7.785, 9.043], [-5.882, 3.982, 9.094], [1.996, 7.784, 9.081], [-0.107, 7.684, 10.304], [-3.851, 7.498, 10.362], [-0.023, 4.154, 10.39], [-3.803, 3.896, 10.406], [-4.062, 11.608, 10.771], [0.128, 9.67, 11.512], [-5.958, 4.753, 11.572], [-3.928, 9.395, 11.728], [-0.305, 2.205, 11.724], [-3.461, 5.698, 12.032], [-0.229, 5.983, 12.01], [-5.713, 2.812, 12.838], [1.931, 8.656, 12.863], [-6.27, 6.527, 13.309], [2.378, 4.782, 13.375], [-1.91, 5.747, 14.025], [1.037, 6.727, 14.039], [-2.93, 8.89, 14.052], [0.07, 9.674, 14.086], [-7.741, 3.855, 13.937], [-0.85, 2.665, 14.174], [-4.873, 4.755, 14.174], [-3.976, 6.821, 15.464], [0.178, 4.687, 15.51], [-0.971, 7.685, 15.457], [-2.833, 3.796, 15.545], [2.082, 8.644, 15.674], [-1.939, 10.676, 15.686], [-4.775, 9.786, 15.707], [-6.846, 5.632, 15.772], [-1.889, 5.728, 17.118], [-2.841, 8.616, 17.115], [0.984, 6.718, 17.098], [0.062, 9.648, 17.078], [-4.778, 4.783, 17.257], [-0.916, 2.834, 17.272], [-5.811, 7.705, 17.252], [-3.841, 11.608, 17.512], [0.122, 4.944, 18.87], [-6.796, 5.715, 18.95], [-3.727, 6.85, 18.867], [-2.914, 3.674, 18.852], [1.849, 8.596, 18.958], [-4.798, 9.712, 18.988], [-1.831, 10.448, 18.957], [-0.85, 7.788, 18.879], [1.096, 6.748, 20.842], [-5.8, 7.7, 20.335], [-2.858, 8.725, 20.83], [-1.888, 5.728, 20.348], [-0.895, 2.83, 20.336], [-3.826, 11.649, 20.639], [-4.803, 4.784, 20.327], [0.076, 9.653, 20.847], [0.012, 4.626, 22.267], [-6.685, 5.921, 22.245], [-3.91, 6.587, 22.278], [-2.784, 3.958, 22.259], [2.146, 8.871, 22.253], [-4.896, 9.499, 22.282], [-1.792, 10.842, 22.26], [-0.986, 7.534, 22.268]]}}, {"contact_face": "(100)", "contact_strains_percent": [5.6, -5.9], "area_angstrom2": 61.5, "formula": "Ge36Ru33Si40Ta24", "electron_barrier_eV": 0.74, "hole_barrier_eV": 0.29, "interface_energy_J_per_m2": 0.35, "k_mesh": [4, 4, 1], "largest_force_eV_per_angstrom": 0.077, "relaxation_settled": true, "thickest_mixed_layer_angstrom": 2.7, "contact_atoms": 57, "contact_atoms_over_3.6_angstrom_from_the_semiconductors": 29, "structure_from_the_learned_potential": {"lattice_angstrom": [[-7.841, 0.0, 0.0], [-3.921, -7.841, 0.0], [4.988, 3.069, 39.002]], "species": ["Ru", "Ru", "Ru", "Ru", "Ru", "Ru", "Ta", "Ta", "Ta", "Ta", "Ta", "Ta", "Ru", "Si", "Ru", "Ru", "Ru", "Ru", "Si", "Si", "Si", "Ru", "Ge", "Ge", "Ge", "Ru", "Si", "Ge", "Si", "Si", "Si", "Ge", "Ge", "Ge", "Ge", "Si", "Si", "Si", "Si", "Ge", "Ge", "Ge", "Ge", "Si", "Si", "Si", "Si", "Ge", "Ge", "Ge", "Ge", "Si", "Si", "Si", "Si", "Ge", "Ge", "Ge", "Ge", "Si", "Si", "Si", "Si", "Ge", "Ge", "Ge", "Ge", "Si", "Si", "Si", "Si", "Ge", "Ge", "Ge", "Ge", "Si", "Si", "Si", "Si", "Ge", "Ge", "Ge", "Ge", "Si", "Si", "Si", "Si", "Ge", "Ge", "Ru", "Ru", "Ge", "Si", "Si", "Ge", "Si", "Si", "Ru", "Ru", "Ru", "Ru", "Ru", "Ru", "Ta", "Ta", "Ta", "Ta", "Ta", "Ta", "Ru", "Ru", "Ru", "Ru", "Ru", "Ru", "Ta", "Ta", "Ta", "Ta", "Ta", "Ta", "Ru", "Ru", "Ru", "Ru", "Ru", "Ru", "Ta", "Ta", "Ta", "Ta", "Ta", "Ta"], "cartesian_positions_angstrom": [[-5.123, -6.069, -15.617], [-7.944, -7.276, -15.676], [-6.441, -3.441, -15.593], [-2.757, -2.081, -15.619], [-9.23, -4.628, -15.613], [-7.791, -0.858, -15.54], [-10.281, -6.704, -14.544], [-3.941, -4.06, -14.416], [-5.245, -1.484, -14.343], [-2.079, -0.171, -13.946], [-7.187, -5.359, -13.909], [-8.579, -2.758, -13.698], [-8.377, -7.371, -12.716], [-4.385, -6.215, -12.944], [-3.256, -2.192, -12.669], [-9.91, -4.877, -12.715], [-6.081, -3.346, -12.636], [-7.243, -0.663, -12.587], [-5.221, -1.453, -11.475], [-1.586, -0.807, -11.48], [-7.92, -4.509, -11.457], [-6.124, -6.168, -11.396], [-4.111, -4.273, -11.264], [-10.115, -6.72, -11.058], [-7.461, -2.263, -10.416], [-3.502, -0.686, -10.11], [-5.067, -5.762, -9.181], [-7.756, -6.192, -9.432], [-1.844, -1.975, -9.115], [-5.436, -1.793, -8.953], [-10.478, -5.966, -8.805], [-5.942, -7.755, -7.77], [-5.693, -3.884, -7.729], [-9.782, -3.921, -7.683], [-6.022, -0.017, -7.466], [-4.066, -7.873, -6.192], [-7.864, -7.816, -6.249], [-7.747, -3.94, -6.349], [-3.857, -3.895, -6.222], [-3.921, -5.881, -4.852], [-7.841, -5.881, -4.852], [-7.841, -1.96, -4.852], [-3.921, -1.96, -4.852], [-5.881, -1.96, -3.465], [-1.96, -1.96, -3.465], [-5.881, -5.881, -3.465], [-9.802, -5.881, -3.465], [-9.802, -7.841, -2.079], [-5.881, -7.841, -2.079], [-5.881, -3.921, -2.079], [-1.96, -3.921, -2.079], [-3.921, -3.921, -0.693], [-7.841, -3.921, -0.693], [0.0, 0.0, -0.693], [-3.921, 0.0, -0.693], [-3.921, -1.96, 0.693], [-7.841, -1.96, 0.693], [-3.921, -5.881, 0.693], [-7.841, -5.881, 0.693], [-9.802, -5.881, 2.079], [-5.881, -5.881, 2.079], [-5.881, -1.96, 2.079], [-1.96, -1.96, 2.079], [-1.96, -3.921, 3.465], [-5.881, -3.921, 3.465], [-9.802, -7.841, 3.465], [-5.881, -7.841, 3.465], [-7.841, -7.841, 4.852], [-3.921, -7.841, 4.852], [-3.921, -3.921, 4.852], [-7.841, -3.921, 4.852], [-7.841, -5.895, 6.206], [-3.934, -5.894, 6.21], [-3.901, -1.957, 6.284], [-7.834, -1.933, 6.278], [-9.81, -5.901, 7.564], [-5.892, -5.91, 7.592], [-5.874, -1.982, 7.686], [-1.94, -1.889, 7.725], [-2.012, -3.966, 8.927], [-6.046, -4.0, 8.995], [-5.779, 0.015, 9.029], [-5.875, -7.736, 9.172], [-4.026, -4.121, 10.21], [-3.788, -7.283, 10.37], [-8.034, -4.472, 10.412], [-7.822, -6.956, 10.494], [-4.088, -2.039, 11.393], [-8.015, -2.138, 11.477], [-5.79, -0.337, 11.659], [-3.07, -5.52, 11.776], [-5.04, -4.661, 12.887], [-8.895, -4.666, 12.918], [-7.621, -7.203, 12.927], [-3.808, -7.383, 13.057], [-2.285, -1.98, 12.983], [-6.174, -2.395, 13.055], [-4.428, -1.337, 14.228], [-8.218, -2.712, 14.233], [-9.654, -6.574, 14.277], [-6.964, -5.337, 14.275], [-3.059, -3.945, 14.289], [-1.801, -0.116, 14.313], [-6.915, -0.807, 15.495], [-5.6, -3.421, 15.522], [-4.32, -6.011, 15.532], [-8.973, -4.588, 15.867], [-2.454, -1.984, 15.884], [-7.695, -7.196, 15.888], [-7.65, -2.738, 17.243], [-4.834, -1.536, 17.233], [-6.333, -5.352, 17.271], [-10.069, -6.768, 17.252], [-1.102, -0.121, 17.27], [-3.529, -4.153, 17.267], [-4.248, -6.079, 18.955], [-8.739, -4.925, 18.614], [-5.553, -3.461, 18.936], [-2.189, -2.301, 18.624], [-6.861, -0.857, 18.927], [-7.417, -7.53, 18.631], [-6.675, -5.569, 20.308], [-3.0, -4.196, 20.289], [-7.973, -2.948, 20.289], [-4.291, -1.571, 20.286], [-1.427, -0.32, 20.303], [-9.538, -6.816, 20.296], [-4.173, -6.216, 21.827], [-8.735, -4.902, 21.828], [-5.474, -3.602, 21.73], [-2.189, -2.264, 21.824], [-6.768, -0.988, 21.772], [-7.428, -7.499, 21.872]]}, "structure_relaxed_in_r2scan": {"lattice_angstrom": [[-7.841, 0.0, 0.0], [-3.921, -7.841, 0.0], [4.894, 3.282, 39.071]], "species": ["Ru", "Ru", "Ru", "Ru", "Ru", "Ru", "Ta", "Ta", "Ta", "Ta", "Ta", "Ta", "Ru", "Si", "Ru", "Ru", "Ru", "Ru", "Si", "Si", "Si", "Ru", "Ge", "Ge", "Ge", "Ru", "Si", "Ge", "Si", "Si", "Si", "Ge", "Ge", "Ge", "Ge", "Si", "Si", "Si", "Si", "Ge", "Ge", "Ge", "Ge", "Si", "Si", "Si", "Si", "Ge", "Ge", "Ge", "Ge", "Si", "Si", "Si", "Si", "Ge", "Ge", "Ge", "Ge", "Si", "Si", "Si", "Si", "Ge", "Ge", "Ge", "Ge", "Si", "Si", "Si", "Si", "Ge", "Ge", "Ge", "Ge", "Si", "Si", "Si", "Si", "Ge", "Ge", "Ge", "Ge", "Si", "Si", "Si", "Si", "Ge", "Ge", "Ru", "Ru", "Ge", "Si", "Si", "Ge", "Si", "Si", "Ru", "Ru", "Ru", "Ru", "Ru", "Ru", "Ta", "Ta", "Ta", "Ta", "Ta", "Ta", "Ru", "Ru", "Ru", "Ru", "Ru", "Ru", "Ta", "Ta", "Ta", "Ta", "Ta", "Ta", "Ru", "Ru", "Ru", "Ru", "Ru", "Ru", "Ta", "Ta", "Ta", "Ta", "Ta", "Ta"], "cartesian_positions_angstrom": [[-5.158, -6.075, -15.69], [-8.017, -7.261, -15.751], [-6.478, -3.444, -15.676], [-2.815, -2.062, -15.702], [-9.292, -4.595, -15.7], [-7.79, -0.857, -15.668], [-10.316, -6.674, -14.484], [-4.043, -4.08, -14.36], [-5.3, -1.483, -14.334], [-2.107, -0.158, -14.092], [-7.24, -5.346, -14.038], [-8.612, -2.748, -13.824], [-8.422, -7.351, -12.712], [-4.42, -6.254, -12.875], [-3.285, -2.131, -12.724], [-9.971, -4.821, -12.678], [-6.146, -3.343, -12.595], [-7.275, -0.671, -12.552], [-5.244, -1.463, -11.466], [-1.635, -0.765, -11.562], [-7.971, -4.5, -11.518], [-6.216, -6.178, -11.429], [-4.142, -4.221, -11.264], [-10.151, -6.702, -11.088], [-7.499, -2.2, -10.402], [-3.512, -0.684, -10.16], [-5.115, -5.742, -9.222], [-7.82, -6.216, -9.468], [-1.906, -2.003, -9.128], [-5.468, -1.776, -8.963], [-10.519, -5.971, -8.817], [-5.94, -7.762, -7.74], [-5.701, -3.873, -7.75], [-9.796, -3.933, -7.683], [-5.984, -0.008, -7.469], [-4.027, -7.869, -6.188], [-7.848, -7.824, -6.229], [-7.752, -3.934, -6.35], [-3.871, -3.895, -6.223], [-3.921, -5.881, -4.852], [-7.841, -5.881, -4.852], [-7.841, -1.96, -4.852], [-3.921, -1.96, -4.852], [-5.881, -1.96, -3.465], [-1.96, -1.96, -3.465], [-5.881, -5.881, -3.465], [-9.802, -5.881, -3.465], [-9.802, -7.841, -2.079], [-5.881, -7.841, -2.079], [-5.881, -3.921, -2.079], [-1.96, -3.921, -2.079], [-3.921, -3.921, -0.693], [-7.841, -3.921, -0.693], [0.0, 0.0, -0.693], [-3.921, 0.0, -0.693], [-3.921, -1.96, 0.693], [-7.841, -1.96, 0.693], [-3.921, -5.881, 0.693], [-7.841, -5.881, 0.693], [-9.802, -5.881, 2.079], [-5.881, -5.881, 2.079], [-5.881, -1.96, 2.079], [-1.96, -1.96, 2.079], [-1.96, -3.921, 3.465], [-5.881, -3.921, 3.465], [-9.802, -7.841, 3.465], [-5.881, -7.841, 3.465], [-7.841, -7.841, 4.852], [-3.921, -7.841, 4.852], [-3.921, -3.921, 4.852], [-7.841, -3.921, 4.852], [-7.864, -5.895, 6.214], [-3.936, -5.893, 6.208], [-3.897, -1.96, 6.277], [-7.833, -1.932, 6.272], [-9.833, -5.887, 7.586], [-5.901, -5.9, 7.567], [-5.865, -1.976, 7.673], [-1.937, -1.894, 7.712], [-1.996, -3.946, 8.952], [-6.032, -3.993, 8.977], [-5.708, 0.011, 9.039], [-5.844, -7.727, 9.156], [-4.026, -4.126, 10.222], [-3.767, -7.272, 10.378], [-7.993, -4.461, 10.427], [-7.762, -6.923, 10.447], [-4.167, -2.082, 11.442], [-8.06, -2.093, 11.435], [-5.692, -0.213, 11.664], [-3.061, -5.518, 11.789], [-5.027, -4.659, 12.929], [-8.892, -4.647, 12.909], [-7.63, -7.147, 12.941], [-3.786, -7.37, 13.075], [-2.319, -1.985, 12.978], [-6.251, -2.27, 13.074], [-4.43, -1.332, 14.149], [-8.242, -2.676, 14.216], [-9.65, -6.56, 14.287], [-6.97, -5.287, 14.269], [-3.048, -3.944, 14.281], [-1.82, -0.089, 14.271], [-6.983, -0.714, 15.543], [-5.651, -3.339, 15.554], [-4.376, -5.932, 15.548], [-8.958, -4.582, 15.949], [-2.432, -1.983, 15.928], [-7.683, -7.209, 15.933], [-7.74, -2.643, 17.268], [-4.857, -1.426, 17.247], [-6.438, -5.26, 17.292], [-10.089, -6.651, 17.277], [-1.202, -0.026, 17.281], [-3.554, -4.036, 17.27], [-4.319, -5.97, 18.825], [-8.877, -4.701, 18.757], [-5.62, -3.35, 18.83], [-2.336, -2.078, 18.746], [-6.936, -0.75, 18.817], [-7.565, -7.306, 18.77], [-6.533, -5.319, 20.321], [-3.407, -4.032, 20.308], [-7.843, -2.695, 20.313], [-4.708, -1.398, 20.311], [-1.298, -0.08, 20.317], [-9.966, -6.652, 20.324], [-4.341, -5.959, 21.939], [-8.884, -4.68, 21.709], [-5.655, -3.347, 21.875], [-2.35, -2.046, 21.713], [-6.937, -0.736, 21.918], [-7.565, -7.27, 21.769]]}}, {"contact_face": "(102)", "contact_strains_percent": [3.1, -6.5], "area_angstrom2": 61.5, "formula": "Ge32Ru30Si35Ta24", "electron_barrier_eV": 0.81, "hole_barrier_eV": 0.23, "interface_energy_J_per_m2": 0.11, "k_mesh": [4, 4, 1], "largest_force_eV_per_angstrom": 0.107, "relaxation_settled": true, "thickest_mixed_layer_angstrom": 1.2, "contact_atoms": 54, "contact_atoms_over_3.6_angstrom_from_the_semiconductors": 27, "structure_from_the_learned_potential": {"lattice_angstrom": [[-7.841, 0.0, 0.0], [-3.921, -7.841, 0.0], [-2.624, -0.83, 35.836]], "species": ["Ru", "Ru", "Ru", "Ta", "Ta", "Ta", "Ru", "Ru", "Ru", "Ta", "Ta", "Ta", "Ru", "Ru", "Ru", "Si", "Si", "Si", "Ru", "Ru", "Si", "Ge", "Ge", "Ge", "Ge", "Si", "Si", "Si", "Si", "Ge", "Ge", "Ge", "Ge", "Si", "Si", "Si", "Si", "Ge", "Ge", "Ge", "Ge", "Si", "Si", "Si", "Si", "Ge", "Ge", "Ge", "Ge", "Si", "Si", "Si", "Si", "Ge", "Ge", "Ge", "Ge", "Si", "Si", "Si", "Si", "Ge", "Ge", "Ge", "Ge", "Si", "Si", "Si", "Si", "Ge", "Ge", "Ge", "Ge", "Si", "Si", "Si", "Si", "Ge", "Ge", "Ge", "Ge", "Ru", "Si", "Si", "Si", "Ru", "Ru", "Ta", "Ru", "Ta", "Ta", "Ru", "Ru", "Ru", "Ta", "Ta", "Ta", "Ru", "Ru", "Ru", "Ta", "Ta", "Ta", "Ru", "Ru", "Ru", "Ta", "Ta", "Ta", "Ru", "Ru", "Ru", "Ta", "Ta", "Ta", "Ru", "Ru", "Ru", "Ta", "Ta", "Ta"], "cartesian_positions_angstrom": [[-9.921, -4.565, -15.712], [-8.598, -7.174, -15.687], [-3.373, -1.952, -15.625], [-5.991, -1.402, -15.099], [-4.682, -4.033, -15.06], [-3.368, -6.627, -15.02], [-7.381, -3.536, -14.388], [-6.042, -6.192, -14.33], [-0.821, -0.962, -14.326], [-8.61, -5.592, -13.283], [-2.143, -3.095, -13.261], [-3.388, -0.413, -13.279], [-4.957, -2.503, -13.013], [-10.048, -7.731, -12.985], [-3.656, -5.136, -12.887], [-6.089, -4.46, -12.579], [-7.326, -1.946, -12.444], [-4.483, -7.344, -12.372], [-1.65, -1.371, -11.445], [-6.446, -6.363, -11.394], [-8.652, -7.302, -11.048], [-3.91, -2.51, -10.697], [-8.25, -4.728, -10.689], [-3.956, -5.16, -10.374], [-7.652, -2.444, -10.037], [-9.834, -5.933, -9.18], [-5.942, -5.854, -9.106], [-1.956, -1.92, -9.059], [-5.618, -1.962, -8.978], [-2.01, -3.958, -7.678], [-5.852, -7.797, -7.651], [-9.767, -7.814, -7.633], [-5.896, -3.937, -7.612], [-3.902, -7.84, -6.247], [-7.805, -7.825, -6.244], [-7.882, -3.913, -6.262], [-3.934, -3.941, -6.239], [-3.921, -5.881, -4.852], [-7.841, -5.881, -4.852], [-7.841, -1.96, -4.852], [-3.921, -1.96, -4.852], [-5.881, -1.96, -3.465], [-1.96, -1.96, -3.465], [-5.881, -5.881, -3.465], [-9.802, -5.881, -3.465], [-9.802, -7.841, -2.079], [-5.881, -7.841, -2.079], [-5.881, -3.921, -2.079], [-1.96, -3.921, -2.079], [-3.921, -3.921, -0.693], [-7.841, -3.921, -0.693], [0.0, 0.0, -0.693], [-3.921, 0.0, -0.693], [-3.921, -1.96, 0.693], [-7.841, -1.96, 0.693], [-3.921, -5.881, 0.693], [-7.841, -5.881, 0.693], [-9.802, -5.881, 2.079], [-5.881, -5.881, 2.079], [-5.881, -1.96, 2.079], [-1.96, -1.96, 2.079], [-1.96, -3.921, 3.465], [-5.881, -3.921, 3.465], [-9.802, -7.841, 3.465], [-5.881, -7.841, 3.465], [-7.841, -7.841, 4.852], [-3.921, -7.841, 4.852], [-3.921, -3.921, 4.852], [-7.841, -3.921, 4.852], [-7.954, -5.87, 6.279], [-3.949, -5.901, 6.329], [-3.8, -2.001, 6.177], [-7.777, -1.905, 6.204], [-1.869, -1.924, 7.608], [-5.752, -1.94, 7.499], [-6.0, -5.96, 7.676], [-9.874, -5.863, 7.913], [-5.174, -0.122, 8.946], [-2.428, -0.086, 9.079], [-9.165, -3.662, 9.136], [-6.201, -3.88, 8.784], [-3.442, -4.723, 9.746], [-5.148, -3.713, 10.924], [-6.539, -1.139, 10.785], [-3.835, -6.63, 10.846], [-6.234, -5.949, 11.109], [-7.545, -3.333, 10.994], [-9.147, -5.507, 11.436], [-1.118, -0.753, 11.18], [-3.955, -0.23, 11.434], [-2.614, -2.858, 11.578], [-5.235, -2.239, 12.683], [-3.903, -4.911, 12.664], [-10.452, -7.507, 12.716], [-6.574, -4.476, 13.238], [-5.29, -7.078, 13.277], [-7.861, -1.853, 13.297], [-7.888, -6.571, 13.724], [-9.156, -3.968, 13.646], [-2.65, -1.337, 13.769], [-5.255, -0.674, 14.954], [-10.49, -5.909, 14.923], [-3.952, -3.306, 14.894], [-7.99, -0.352, 15.371], [-5.379, -5.577, 15.36], [-6.681, -2.971, 15.349], [-2.944, 0.09, 16.267], [-8.175, -5.15, 16.245], [-1.642, -2.543, 16.252], [-9.735, -7.364, 17.232], [-3.193, -4.747, 17.208], [-4.494, -2.129, 17.198], [-4.63, -6.988, 17.719], [-5.947, -4.375, 17.703], [-7.244, -1.769, 17.714], [-7.312, -6.418, 18.712], [-8.616, -3.801, 18.696], [-2.091, -1.176, 18.711], [-9.947, -5.932, 19.33], [-3.431, -3.309, 19.299], [-4.727, -0.711, 19.345]]}, "structure_relaxed_in_r2scan": {"lattice_angstrom": [[-7.841, 0.0, 0.0], [-3.921, -7.841, 0.0], [-2.99, -0.85, 35.874]], "species": ["Ru", "Ru", "Ru", "Ta", "Ta", "Ta", "Ru", "Ru", "Ru", "Ta", "Ta", "Ta", "Ru", "Ru", "Ru", "Si", "Si", "Si", "Ru", "Ru", "Si", "Ge", "Ge", "Ge", "Ge", "Si", "Si", "Si", "Si", "Ge", "Ge", "Ge", "Ge", "Si", "Si", "Si", "Si", "Ge", "Ge", "Ge", "Ge", "Si", "Si", "Si", "Si", "Ge", "Ge", "Ge", "Ge", "Si", "Si", "Si", "Si", "Ge", "Ge", "Ge", "Ge", "Si", "Si", "Si", "Si", "Ge", "Ge", "Ge", "Ge", "Si", "Si", "Si", "Si", "Ge", "Ge", "Ge", "Ge", "Si", "Si", "Si", "Si", "Ge", "Ge", "Ge", "Ge", "Ru", "Si", "Si", "Si", "Ru", "Ru", "Ta", "Ru", "Ta", "Ta", "Ru", "Ru", "Ru", "Ta", "Ta", "Ta", "Ru", "Ru", "Ru", "Ta", "Ta", "Ta", "Ru", "Ru", "Ru", "Ta", "Ta", "Ta", "Ru", "Ru", "Ru", "Ta", "Ta", "Ta", "Ru", "Ru", "Ru", "Ta", "Ta", "Ta"], "cartesian_positions_angstrom": [[-9.416, -4.596, -15.71], [-8.121, -7.172, -15.804], [-2.882, -1.987, -15.759], [-5.516, -1.404, -15.06], [-4.191, -4.044, -15.059], [-2.897, -6.671, -15.01], [-6.904, -3.566, -14.33], [-5.547, -6.165, -14.377], [-0.405, -0.995, -14.306], [-8.193, -5.695, -13.259], [-1.667, -3.162, -13.414], [-2.961, -0.33, -13.653], [-4.405, -2.523, -12.925], [-9.775, -7.856, -12.872], [-3.127, -5.188, -12.892], [-5.568, -4.509, -12.586], [-6.926, -2.07, -12.443], [-4.227, -7.473, -12.296], [-1.972, -1.47, -11.519], [-6.096, -6.381, -11.398], [-7.981, -7.91, -11.287], [-3.931, -2.825, -10.477], [-8.11, -5.07, -10.58], [-3.846, -5.346, -10.368], [-7.757, -2.626, -10.249], [-9.767, -5.841, -9.007], [-5.937, -5.878, -9.074], [-1.899, -1.93, -9.068], [-5.761, -2.016, -9.022], [-2.012, -3.898, -7.611], [-5.844, -7.817, -7.65], [-9.748, -7.85, -7.675], [-5.918, -3.948, -7.611], [-3.883, -7.843, -6.259], [-7.806, -7.845, -6.251], [-7.871, -3.912, -6.234], [-3.956, -3.927, -6.226], [-3.921, -5.881, -4.852], [-7.841, -5.881, -4.852], [-7.841, -1.96, -4.852], [-3.921, -1.96, -4.852], [-5.881, -1.96, -3.465], [-1.96, -1.96, -3.465], [-5.881, -5.881, -3.465], [-9.802, -5.881, -3.465], [-9.802, -7.841, -2.079], [-5.881, -7.841, -2.079], [-5.881, -3.921, -2.079], [-1.96, -3.921, -2.079], [-3.921, -3.921, -0.693], [-7.841, -3.921, -0.693], [0.0, 0.0, -0.693], [-3.921, 0.0, -0.693], [-3.921, -1.96, 0.693], [-7.841, -1.96, 0.693], [-3.921, -5.881, 0.693], [-7.841, -5.881, 0.693], [-9.802, -5.881, 2.079], [-5.881, -5.881, 2.079], [-5.881, -1.96, 2.079], [-1.96, -1.96, 2.079], [-1.96, -3.921, 3.465], [-5.881, -3.921, 3.465], [-9.802, -7.841, 3.465], [-5.881, -7.841, 3.465], [-7.841, -7.841, 4.852], [-3.921, -7.841, 4.852], [-3.921, -3.921, 4.852], [-7.841, -3.921, 4.852], [-8.003, -5.859, 6.29], [-3.96, -5.926, 6.311], [-3.768, -1.997, 6.194], [-7.733, -1.904, 6.201], [-1.808, -1.84, 7.618], [-5.719, -1.951, 7.512], [-6.027, -5.924, 7.622], [-9.928, -5.905, 7.893], [-5.119, -0.127, 8.946], [-2.439, 0.001, 9.087], [-9.043, -3.431, 9.296], [-6.138, -3.877, 8.81], [-3.099, -4.81, 9.867], [-4.981, -3.831, 10.899], [-6.424, -1.223, 10.859], [-3.71, -6.727, 10.911], [-6.07, -6.048, 11.118], [-7.367, -3.406, 11.05], [-9.018, -5.596, 11.495], [-1.026, -0.859, 11.129], [-3.904, -0.296, 11.411], [-2.529, -2.905, 11.76], [-5.092, -2.341, 12.696], [-3.793, -5.014, 12.715], [-10.323, -7.598, 12.751], [-6.466, -4.554, 13.298], [-5.184, -7.165, 13.308], [-7.754, -1.932, 13.349], [-7.787, -6.65, 13.74], [-9.072, -4.039, 13.754], [-2.561, -1.386, 13.844], [-5.092, -0.786, 14.981], [-10.337, -6.022, 14.971], [-3.801, -3.411, 14.948], [-7.868, -0.413, 15.418], [-5.255, -5.64, 15.391], [-6.546, -3.024, 15.388], [-2.821, 0.021, 16.302], [-8.059, -5.213, 16.295], [-1.525, -2.609, 16.297], [-9.622, -7.413, 17.248], [-3.101, -4.805, 17.243], [-4.404, -2.2, 17.244], [-4.559, -7.025, 17.715], [-5.869, -4.419, 17.7], [-7.172, -1.807, 17.701], [-7.158, -6.465, 18.771], [-8.478, -3.851, 18.767], [-1.959, -1.235, 18.777], [-9.813, -5.945, 19.321], [-3.293, -3.345, 19.324], [-4.594, -0.727, 19.298]]}}, {"contact_face": "(001)", "contact_strains_percent": [-4.1, -4.1], "area_angstrom2": 76.9, "formula": "Ge39Ru47Si38Ta37", "electron_barrier_eV": 0.89, "hole_barrier_eV": 0.14, "interface_energy_J_per_m2": 0.41, "depth_of_the_deepest_atom_whose_bonding_differs_from_the_bulks_angstrom": 5.4, "k_mesh": [4, 4, 1], "largest_force_eV_per_angstrom": 0.115, "relaxation_settled": true, "thickest_mixed_layer_angstrom": 1.7, "contact_atoms": 84, "contact_atoms_over_3.6_angstrom_from_the_semiconductors": 46, "structure_from_the_learned_potential": {"lattice_angstrom": [[3.921, 7.841, 0.0], [-7.841, 3.921, 0.0], [-2.342, 1.383, 36.825]], "species": ["Ta", "Ta", "Ta", "Ta", "Ta", "Ta", "Ta", "Ta", "Ta", "Ru", "Ru", "Ru", "Ru", "Ru", "Ru", "Ru", "Ru", "Ru", "Si", "Si", "Si", "Si", "Si", "Ge", "Ge", "Ta", "Ge", "Ru", "Ge", "Ge", "Ge", "Ge", "Ge", "Si", "Si", "Si", "Si", "Si", "Ge", "Ge", "Ge", "Ge", "Ge", "Si", "Si", "Si", "Si", "Si", "Ge", "Ge", "Ge", "Ge", "Ge", "Si", "Si", "Si", "Si", "Si", "Ge", "Ge", "Ge", "Ge", "Ge", "Si", "Si", "Si", "Si", "Si", "Ge", "Ge", "Ge", "Ge", "Ge", "Si", "Si", "Si", "Si", "Si", "Ge", "Ge", "Ge", "Ge", "Ge", "Si", "Si", "Si", "Si", "Si", "Ru", "Ge", "Ge", "Ge", "Ge", "Ge", "Ge", "Si", "Si", "Si", "Ru", "Ru", "Ru", "Ru", "Ru", "Ru", "Ru", "Ru", "Ru", "Ta", "Ta", "Ta", "Ta", "Ta", "Ta", "Ta", "Ta", "Ta", "Ru", "Ru", "Ru", "Ru", "Ru", "Ru", "Ru", "Ru", "Ru", "Ta", "Ta", "Ta", "Ta", "Ta", "Ta", "Ta", "Ta", "Ta", "Ru", "Ru", "Ru", "Ru", "Ru", "Ru", "Ru", "Ru", "Ru", "Ta", "Ta", "Ta", "Ta", "Ta", "Ta", "Ta", "Ta", "Ta", "Ru", "Ru", "Ru", "Ru", "Ru", "Ru", "Ru", "Ru", "Ru"], "cartesian_positions_angstrom": [[-6.633, 4.704, -13.164], [-5.312, 7.375, -13.176], [-3.972, 9.917, -13.157], [-1.618, 2.136, -13.21], [-0.248, 4.889, -13.226], [0.947, 7.465, -13.174], [-4.212, 3.365, -13.152], [-1.522, 8.679, -13.173], [-2.802, 6.211, -13.127], [3.076, 8.052, -11.514], [1.757, 5.471, -11.524], [-2.169, 10.6, -11.248], [0.457, 2.833, -11.584], [-4.839, 5.401, -11.204], [-2.2, 4.149, -11.59], [-3.535, 8.018, -11.124], [0.456, 9.34, -11.149], [-0.839, 6.767, -11.138], [-0.235, 4.754, -10.242], [-5.6, 7.37, -10.017], [1.233, 7.395, -9.986], [-1.557, 8.659, -9.93], [-1.405, 2.203, -10.215], [-4.032, 3.484, -9.73], [-4.252, 10.023, -9.745], [-6.812, 4.756, -9.677], [-2.811, 6.031, -9.647], [0.153, 3.165, -8.658], [1.809, 8.149, -7.626], [2.161, 4.551, -7.695], [-1.892, 8.705, -7.532], [-5.862, 3.465, -7.488], [-2.206, 2.962, -7.726], [-0.066, 7.878, -6.22], [-3.889, 3.885, -6.202], [-3.84, 7.888, -6.314], [-0.078, 0.003, -6.272], [0.099, 3.891, -6.337], [-3.921, 1.96, -4.852], [-3.921, 5.881, -4.852], [-3.921, 9.802, -4.852], [0.0, 1.96, -4.852], [0.0, 5.881, -4.852], [1.96, 5.881, -3.465], [-1.96, 1.96, -3.465], [-1.96, 5.881, -3.465], [-1.96, 9.802, -3.465], [-5.881, 5.881, -3.465], [1.96, 7.841, -2.079], [-1.96, 3.921, -2.079], [-1.96, 7.841, -2.079], [-5.881, 3.921, -2.079], [1.96, 3.921, -2.079], [-3.921, 7.841, -0.693], [0.0, 0.0, -0.693], [0.0, 3.921, -0.693], [0.0, 7.841, -0.693], [-3.921, 3.921, -0.693], [-3.921, 9.802, 0.693], [0.0, 1.96, 0.693], [0.0, 5.881, 0.693], [-3.921, 1.96, 0.693], [-3.921, 5.881, 0.693], [-1.96, 5.881, 2.079], [-1.96, 9.802, 2.079], [-5.881, 5.881, 2.079], [1.96, 5.881, 2.079], [-1.96, 1.96, 2.079], [-1.96, 7.841, 3.465], [-5.881, 3.921, 3.465], [1.96, 3.921, 3.465], [1.96, 7.841, 3.465], [-1.96, 3.921, 3.465], [0.0, 3.921, 4.852], [0.0, 7.841, 4.852], [-3.921, 3.921, 4.852], [-3.921, 7.841, 4.852], [0.0, 0.0, 4.852], [-0.032, 5.825, 6.383], [-3.904, 1.96, 6.25], [-4.014, 5.898, 6.25], [-3.938, 9.728, 6.364], [0.062, 1.996, 6.15], [1.924, 7.205, 7.158], [-1.891, 8.908, 7.426], [-2.087, 6.529, 7.511], [-1.849, 1.673, 7.495], [-5.964, 6.325, 7.655], [1.904, 5.218, 8.309], [-5.067, 7.445, 9.847], [-3.864, 3.562, 9.488], [0.035, 4.791, 9.772], [-3.952, 9.972, 9.748], [-1.344, 8.714, 9.756], [1.298, 7.318, 9.759], [-2.459, 6.196, 9.878], [-6.448, 4.964, 9.698], [-1.291, 2.167, 9.775], [-1.921, 4.132, 10.993], [-5.86, 2.953, 10.966], [-4.479, 5.469, 11.058], [0.673, 2.802, 11.185], [-3.172, 8.069, 11.409], [1.994, 5.434, 11.348], [-0.606, 0.269, 11.029], [-3.254, 1.551, 11.008], [-0.627, 6.749, 11.405], [-3.848, 3.509, 12.966], [-5.219, 7.31, 13.044], [-3.794, 10.158, 12.921], [-0.03, 4.703, 13.041], [-6.446, 4.829, 12.996], [-2.627, 5.975, 13.061], [-1.164, 8.873, 12.989], [-1.294, 2.235, 13.016], [1.411, 7.567, 12.954], [-4.523, 5.492, 14.972], [-1.905, 4.165, 14.983], [0.728, 2.869, 14.957], [-5.822, 2.884, 14.766], [-3.216, 1.552, 14.915], [-0.585, 0.263, 14.725], [-3.198, 8.114, 14.537], [-0.592, 6.793, 14.582], [2.03, 5.499, 14.518], [-3.926, 3.488, 16.582], [-1.231, 2.132, 16.569], [-6.536, 4.722, 16.597], [-1.345, 8.744, 16.534], [1.432, 7.358, 16.529], [-3.87, 10.051, 16.586], [-2.508, 6.265, 16.508], [0.14, 4.942, 16.51], [-5.083, 7.623, 16.526], [-4.503, 5.521, 18.142], [-1.892, 4.194, 18.099], [0.733, 2.901, 18.162], [-5.792, 2.89, 18.486], [-3.209, 1.548, 18.201], [-0.587, 0.288, 18.502], [-3.178, 8.11, 18.512], [-0.585, 6.805, 18.342], [2.017, 5.512, 18.523], [-3.751, 3.572, 20.106], [-1.29, 2.328, 20.085], [-6.401, 4.932, 20.077], [-1.136, 8.751, 20.132], [1.308, 7.524, 20.149], [-3.841, 10.081, 20.106], [-2.54, 6.046, 20.126], [-0.036, 4.805, 20.101], [-5.189, 7.374, 20.059], [-4.54, 5.529, 22.008], [-1.894, 4.195, 22.114], [0.727, 2.889, 21.913], [-5.8, 2.896, 21.727], [-3.188, 1.56, 22.078], [-0.569, 0.288, 21.713], [-3.2, 8.116, 21.715], [-0.572, 6.818, 22.018], [2.023, 5.486, 21.706]]}, "structure_relaxed_in_r2scan": {"lattice_angstrom": [[3.921, 7.841, 0.0], [-7.841, 3.921, 0.0], [-2.581, 1.51, 36.693]], "species": ["Ta", "Ta", "Ta", "Ta", "Ta", "Ta", "Ta", "Ta", "Ta", "Ru", "Ru", "Ru", "Ru", "Ru", "Ru", "Ru", "Ru", "Ru", "Si", "Si", "Si", "Si", "Si", "Ge", "Ge", "Ta", "Ge", "Ru", "Ge", "Ge", "Ge", "Ge", "Ge", "Si", "Si", "Si", "Si", "Si", "Ge", "Ge", "Ge", "Ge", "Ge", "Si", "Si", "Si", "Si", "Si", "Ge", "Ge", "Ge", "Ge", "Ge", "Si", "Si", "Si", "Si", "Si", "Ge", "Ge", "Ge", "Ge", "Ge", "Si", "Si", "Si", "Si", "Si", "Ge", "Ge", "Ge", "Ge", "Ge", "Si", "Si", "Si", "Si", "Si", "Ge", "Ge", "Ge", "Ge", "Ge", "Si", "Si", "Si", "Si", "Si", "Ru", "Ge", "Ge", "Ge", "Ge", "Ge", "Ge", "Si", "Si", "Si", "Ru", "Ru", "Ru", "Ru", "Ru", "Ru", "Ru", "Ru", "Ru", "Ta", "Ta", "Ta", "Ta", "Ta", "Ta", "Ta", "Ta", "Ta", "Ru", "Ru", "Ru", "Ru", "Ru", "Ru", "Ru", "Ru", "Ru", "Ta", "Ta", "Ta", "Ta", "Ta", "Ta", "Ta", "Ta", "Ta", "Ru", "Ru", "Ru", "Ru", "Ru", "Ru", "Ru", "Ru", "Ru", "Ta", "Ta", "Ta", "Ta", "Ta", "Ta", "Ta", "Ta", "Ta", "Ru", "Ru", "Ru", "Ru", "Ru", "Ru", "Ru", "Ru", "Ru"], "cartesian_positions_angstrom": [[-6.526, 4.791, -13.163], [-5.213, 7.46, -13.175], [-3.972, 9.971, -13.199], [-1.48, 2.192, -13.214], [-0.092, 4.918, -13.23], [1.074, 7.457, -13.192], [-4.082, 3.469, -13.222], [-1.461, 8.694, -13.196], [-2.729, 6.224, -13.215], [3.169, 8.099, -11.54], [1.847, 5.512, -11.354], [-2.047, 10.668, -11.347], [0.567, 2.868, -11.551], [-4.718, 5.456, -11.206], [-2.091, 4.186, -11.624], [-3.438, 8.081, -11.143], [0.549, 9.393, -11.222], [-0.756, 6.794, -11.167], [-0.16, 4.767, -10.206], [-5.5, 7.388, -9.966], [1.306, 7.482, -9.973], [-1.447, 8.726, -9.964], [-1.343, 2.224, -10.27], [-3.954, 3.524, -9.762], [-4.084, 10.125, -9.806], [-6.723, 4.742, -9.684], [-2.711, 6.079, -9.718], [0.067, 3.13, -8.621], [1.8, 8.17, -7.615], [2.141, 4.48, -7.695], [-1.881, 8.738, -7.549], [-5.863, 3.474, -7.463], [-2.279, 2.966, -7.767], [-0.068, 7.873, -6.219], [-3.892, 3.89, -6.182], [-3.828, 7.875, -6.327], [-0.089, 0.008, -6.266], [0.144, 3.894, -6.308], [-3.921, 1.96, -4.852], [-3.921, 5.881, -4.852], [-3.921, 9.802, -4.852], [0.0, 1.96, -4.852], [0.0, 5.881, -4.852], [1.96, 5.881, -3.465], [-1.96, 1.96, -3.465], [-1.96, 5.881, -3.465], [-1.96, 9.802, -3.465], [-5.881, 5.881, -3.465], [1.96, 7.841, -2.079], [-1.96, 3.921, -2.079], [-1.96, 7.841, -2.079], [-5.881, 3.921, -2.079], [1.96, 3.921, -2.079], [-3.921, 7.841, -0.693], [0.0, 0.0, -0.693], [0.0, 3.921, -0.693], [0.0, 7.841, -0.693], [-3.921, 3.921, -0.693], [-3.921, 9.802, 0.693], [0.0, 1.96, 0.693], [0.0, 5.881, 0.693], [-3.921, 1.96, 0.693], [-3.921, 5.881, 0.693], [-1.96, 5.881, 2.079], [-1.96, 9.802, 2.079], [-5.881, 5.881, 2.079], [1.96, 5.881, 2.079], [-1.96, 1.96, 2.079], [-1.96, 7.841, 3.465], [-5.881, 3.921, 3.465], [1.96, 3.921, 3.465], [1.96, 7.841, 3.465], [-1.96, 3.921, 3.465], [0.0, 3.921, 4.852], [0.0, 7.841, 4.852], [-3.921, 3.921, 4.852], [-3.921, 7.841, 4.852], [0.0, 0.0, 4.852], [-0.013, 5.856, 6.389], [-3.888, 1.981, 6.239], [-4.048, 5.885, 6.248], [-3.991, 9.697, 6.356], [0.085, 1.999, 6.124], [1.741, 7.38, 7.611], [-1.894, 8.96, 7.354], [-2.117, 6.594, 7.446], [-1.813, 1.818, 7.464], [-5.982, 6.475, 7.6], [1.991, 5.165, 8.11], [-5.148, 7.604, 9.821], [-3.972, 3.751, 9.522], [0.025, 4.96, 9.685], [-4.116, 10.192, 9.677], [-1.449, 8.924, 9.728], [1.102, 7.671, 9.832], [-2.569, 6.403, 9.808], [-6.569, 5.207, 9.672], [-1.398, 2.376, 9.755], [-1.985, 4.364, 10.919], [-6.014, 3.162, 10.865], [-4.589, 5.679, 11.063], [0.585, 3.014, 11.238], [-3.301, 8.291, 11.36], [1.877, 5.658, 11.244], [-0.727, 0.495, 11.043], [-3.364, 1.822, 11.108], [-0.741, 6.996, 11.306], [-3.996, 3.731, 12.982], [-5.313, 7.541, 12.981], [-3.938, 10.359, 12.924], [-0.133, 4.971, 12.95], [-6.56, 4.971, 12.995], [-2.732, 6.189, 12.987], [-1.327, 9.096, 12.97], [-1.422, 2.439, 13.005], [1.286, 7.752, 12.945], [-4.648, 5.682, 14.851], [-2.022, 4.375, 14.841], [0.582, 3.063, 14.769], [-5.968, 3.068, 14.839], [-3.34, 1.758, 14.838], [-0.724, 0.447, 14.778], [-3.332, 8.302, 14.534], [-0.723, 7.002, 14.531], [1.892, 5.684, 14.489], [-3.997, 3.718, 16.463], [-1.358, 2.395, 16.468], [-6.626, 5.025, 16.488], [-1.439, 8.852, 16.464], [1.2, 7.525, 16.462], [-4.067, 10.152, 16.482], [-2.628, 6.442, 16.448], [0.011, 5.126, 16.449], [-5.253, 7.756, 16.465], [-4.636, 5.683, 18.074], [-2.024, 4.378, 18.047], [0.581, 3.064, 18.191], [-5.954, 3.06, 18.144], [-3.344, 1.756, 18.06], [-0.73, 0.456, 18.22], [-3.32, 8.281, 18.433], [-0.736, 6.988, 18.431], [1.873, 5.68, 18.443], [-3.921, 3.71, 19.976], [-1.483, 2.472, 19.984], [-6.544, 5.024, 19.913], [-1.291, 9.033, 20.031], [1.23, 7.744, 20.015], [-3.965, 10.284, 19.97], [-2.739, 6.191, 20.035], [-0.163, 4.956, 20.025], [-5.308, 7.563, 19.986], [-4.664, 5.682, 21.824], [-2.033, 4.36, 21.974], [0.59, 3.047, 21.708], [-5.962, 3.071, 21.712], [-3.325, 1.746, 21.941], [-0.704, 0.455, 21.659], [-3.343, 8.294, 21.62], [-0.729, 6.988, 21.694], [1.883, 5.678, 21.591]]}}], "notes_on_the_results": {"notes": ["the chemical potentials given are in the middle of the range that the two crystals allow; the search could add or remove atoms at those, as if from a reservoir, and the interface energy includes what that gained; had the two crystals been their only source, with pure elements left over, the same cells would give about 0.7 J/m², or less if those elements reacted in turn", "in 3 of its 4 cells the two crystals have mixed, so the interface isn't abrupt: the barrier there is that of the mixed layer found, and not of the contact's own crystal and face, and the interface energy includes the heat of that reaction, as far as this thin cell and short search let it go", "the learned potential has this contact's own cell up to 4% from r²SCAN's, so its choice of cells, and the strain energy that the interface energy rests on, are less sure"]}, "run_times": ["structure search with the learned potential PET-MAD, 7 runs (121 to 187 atoms): 502 to 1,047 s each on 16 vCPUs (AMD EPYC).", "r²SCAN relaxation in our DFT code, 4 runs (121 to 164 atoms): 330 to 820 s each on 16 vCPUs (AMD EPYC, Intel Xeon).", "r²SCAN single point in our DFT code (164 atoms): 269 s on 60 vCPUs (AMD EPYC).", "r²SCAN single point in our DFT code, 2 runs (121 to 133 atoms): 139 to 172 s each on 16 vCPUs (AMD EPYC).", "r²SCAN single point in our DFT code (161 atoms): 140 s on 60 vCPUs (AMD EPYC)."]}